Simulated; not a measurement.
{"material": "amorphous Ni₆₆B₁₅P₁₁Si₈", "nominal_atomic_percent": {"B": 15.0, "Ni": 66.0, "P": 11.0, "Si": 8.0}, "how_its_cells_were_made": "The learned potential PET-MAD-S 1.6 cooled 6 melts of about 100 atoms (starting temperature 2400 to 2700 K) at 67 to 73 K/ps, with its pressure corrected to DFT's, to 45% of their starting temperature, and then to 300 K in a few ps. VASP, in r²SCAN at one k-point, without spin, then relaxed each glass's atoms and volume at 0 K. So fast a quench leaves more disorder than a real glass has, and the composition may really crystallise or unmix.", "cell": "Number 6 of 6. One cell's values scatter about the glass's.", "atoms_in_the_cell": {"B": 15, "Ni": 66, "P": 11, "Si": 8}, "structure": {"method": "A learned potential's quench, relaxed in r²SCAN by VASP.", "cubic_cell_side_angstrom": 10.069, "positions_angstrom": {"B": [[1.7, 6.03, 1.08], [7.17, 5.54, 8.72], [2.0, 5.62, 8.17], [6.07, 7.2, 6.25], [7.44, 3.91, 2.17], [2.18, 3.13, 6.37], [3.53, 7.95, 5.47], [9.35, 0.79, 0.17], [5.97, 9.75, 5.19], [7.81, 0.6, 9.29], [6.63, 2.74, 9.42], [2.23, 2.4, 9.45], [9.15, 3.93, 1.52], [9.73, 3.89, 9.83], [3.94, 4.19, 0.1]], "Ni": [[3.12, 0.56, 10.0], [7.37, 3.88, 7.49], [8.76, 2.33, 8.9], [2.61, 0.51, 2.5], [0.16, 8.91, 0.39], [6.51, 2.7, 3.48], [9.12, 2.89, 3.19], [3.62, 6.06, 4.47], [2.72, 9.65, 6.17], [9.85, 0.82, 4.7], [7.67, 4.26, 0.1], [5.9, 6.0, 0.62], [3.15, 3.93, 8.16], [4.04, 3.56, 5.82], [2.07, 5.11, 6.26], [7.6, 8.59, 5.66], [4.07, 2.13, 3.56], [9.45, 6.57, 4.85], [7.94, 9.58, 1.02], [4.97, 8.81, 6.65], [7.31, 1.08, 5.3], [7.91, 2.06, 1.15], [7.93, 4.33, 4.83], [5.34, 7.92, 4.45], [1.66, 4.46, 9.95], [7.81, 6.37, 6.87], [9.75, 5.72, 0.69], [0.85, 0.79, 8.96], [5.81, 5.26, 5.65], [2.24, 1.64, 5.07], [0.7, 3.61, 4.91], [0.71, 8.99, 7.33], [4.6, 2.35, 9.36], [1.6, 7.51, 5.23], [8.73, 0.31, 7.35], [8.56, 5.53, 2.73], [9.03, 8.78, 3.3], [0.98, 4.44, 2.33], [0.82, 3.21, 7.95], [0.32, 6.57, 7.1], [3.55, 6.05, 9.51], [5.59, 3.45, 1.23], [1.15, 6.9, 9.33], [2.82, 1.63, 7.61], [4.58, 9.16, 1.59], [6.58, 1.53, 7.83], [9.06, 2.52, 6.35], [3.01, 8.22, 3.41], [0.53, 2.44, 0.7], [6.05, 0.04, 3.23], [3.46, 5.12, 1.87], [0.0, 0.66, 2.13], [2.58, 7.79, 1.02], [6.79, 7.73, 2.4], [4.23, 8.61, 9.06], [0.71, 6.93, 2.64], [5.92, 0.45, 10.02], [2.96, 2.75, 1.27], [2.75, 7.44, 7.41], [5.45, 4.51, 8.85], [8.05, 7.17, 9.52], [4.84, 1.2, 5.95], [9.21, 5.13, 8.5], [6.12, 5.25, 3.01], [6.88, 9.08, 8.27], [5.75, 6.85, 8.2]], "P": [[6.31, 2.97, 5.84], [0.73, 1.18, 6.72], [4.46, 4.18, 3.73], [1.21, 8.98, 2.38], [9.88, 8.74, 5.29], [9.45, 4.69, 6.38], [2.03, 8.89, 9.15], [8.81, 8.16, 7.72], [1.48, 5.55, 4.16], [8.78, 7.49, 1.51], [4.65, 0.46, 8.09]], "Si": [[1.39, 2.32, 3.06], [7.26, 6.6, 4.45], [3.92, 10.01, 4.29], [4.15, 5.66, 7.12], [8.08, 0.87, 3.15], [4.73, 1.35, 1.6], [4.59, 7.01, 2.28], [6.1, 8.19, 0.2]]}}, "density": {"method": "The volume that VASP's r²SCAN gave after the learned potential's quench.", "known_error": "Against 31 measured amorphous metals it was 3% high on average, and its root-mean-square error in a change was 9%.", "g_per_cm3": 7.48}, "resistivity": {"method": "Calculated by the Kubo–Greenwood formula, in r²SCAN without spin, by our plane-wave PAW DFT code, at 500 eV on a shifted 3×3×3 mesh. The formula's delta function is broadened to a half-width of 0.1 eV at 1/e of its height. The conductivity is averaged over the axes. The structure is VASP's relaxed one, with no thermal motion, so the temperature enters only by the Fermi function. Spin–orbit coupling, localisation beyond the cell, and a real sample's impurities, voids and surfaces are left out.", "known_error": "It narrowly missed our bar on 93 measured amorphous metals with under 40% of Mn, Fe and Co. It was about 10% low on average, and the root-mean-square error of the logarithm was 26% (32% among films), against 53% for one constant. By a split made afterwards, the 71 that are based on transition metals give 21% against 28%, with 83% of clearly different pairs in the right order, where our bar is 85%. All ten that measure over 300 µΩ cm came out at 0.4 to 0.7 of that. Only one of the 93 held nitrogen, and none was a boride or phosphide of an early transition metal.", "cautions": ["Some of these results are doubtful; see the notes after them."], "at_300_k_microohm_cm": 152.0, "at_other_broadenings_microohm_cm": {"0.05 eV": 157.0, "0.2 eV": 147.0, "0.4 eV": 156.0}, "notes_on_the_results": {"cautions": ["In this cell, the program found no broadening at which the conductivity is level at 300 K.", "Among the checked alloys that were calculated at 100 to 200 µΩ cm, one constant did as well as this method (22%), so a small difference from another such alloy may not be real."]}}, "density_of_states": {"method": "Our sums over the same levels, in r²SCAN without spin, by our plane-wave PAW DFT code, each broadened by exp(−x²/s²) with s = 0.15 eV, and counting both spins.", "known_error": "It wasn't checked against measurements. A measured Sommerfeld coefficient is larger than the bare one, by the electrons' coupling to vibrations and spins.", "at_the_fermi_level_per_ev_and_atom": 0.48}, "run_times": ["r²SCAN ground state and Kubo–Greenwood sums in our DFT code (100 atoms): 159 s on 16 vCPUs (AMD EPYC)."]}